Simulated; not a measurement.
{"formula": "AuSeBr", "space_group": "Pnma", "property": "spin–orbit splittings at the band edges", "method": {"name": "r²SCAN with spin–orbit coupling", "program": "dft", "known_error": "In our tests on 11 semiconductors with no atom heavier than tellurium, r²SCAN's split-off energies were typically 5% under the measured ones (in Carrier and Wei, arXiv:cond-mat/0403409), while its gaps are usually too narrow, and its spin splittings have had only one test against measurement (Sakano et al., arXiv:1205.3005)."}, "notes": ["The bands, and so the gap, were made self-consistent with spin–orbit coupling, with no atom moved.", "The crystal has an inversion, which with time reversal keeps every level twofold, so no band's spins are split.", "Coordinates of k are in the reciprocal axes of the conventional cell."], "caution": "The crystal's structure or ground state is in some doubt; see the notes after the results.", "structure": {"cell": {"a": 6.8, "b": 12.202, "c": 7.477}, "sites": [["Au", "4c", 0.0855, 0.25, 0.1415], ["Au", "4c", 0.3328, 0.25, 0.7496], ["Se", "8d", 0.0825, 0.1236, 0.8842], ["Br", "8d", 0.0859, 0.1034, 0.3726]], "relaxed_in": "r²SCAN+rVV10", "starting_structure": "a measured one from the Crystallography Open Database"}, "values": {"r²SCAN_gap_without_the_coupling_eV": 0.81, "r²SCAN_gap_with_the_coupling_eV": 0.81, "valence_top_at": "Γ", "conduction_bottom_at": "near k = (0, 0, 0.46)", "valence_spin_splitting_meV": 0, "valence_spin_splitting_coefficient_α_eV_Å": 0, "conduction_spin_splitting_meV": 0, "conduction_spin_splitting_coefficient_α_eV_Å": 0}, "ground_state": {"method": "r²SCAN+rVV10", "program": "dft", "energy_above_hull_meV_per_atom": 0, "magnetic_order": "none"}, "notes_on_the_results": {"notes": ["Without the coupling, neither edge is a threefold level that lies clear of the other bands, so no split-off energy is given.", "The remaining notes are on the crystal's structure and ground state.", "In our tests on compounds of Rh, Ir, Pd, Pt or Au with oxygen or a halogen, so narrow a gap in r²SCAN+rVV10 was typically 45 to 65% narrower than HSE06's, which may itself be too wide."]}, "run_times": {"this_property": ["r²SCAN single point (24 atoms, 18 k-points): 26 s on 4 vCPUs (AMD EPYC).", "r²SCAN single point (24 atoms, 72 k-points): 14 s on 16 vCPUs (AMD EPYC).", "r²SCAN single point with band energies, 4 runs (24 atoms, 36 k-points): from 13 s (bands at 7 k-points) to 33 s (bands at 72 k-points) on 16 vCPUs (AMD EPYC), summing to 80 s.", "r²SCAN+SOC single point with band energies (24 atoms, 24 k-points, with a search for the band edges over many further k-points): 42 s on 16 vCPUs (AMD EPYC).", "Together these used 38 vCPU-minutes."]}}